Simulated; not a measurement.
{"formula": "KScBr4", "space_group": "C2/c", "property": "effective masses", "method": {"name": "r²SCAN+rVV10 without spin–orbit coupling or phonons, as the bare bands' conductivity masses, averaged over each edge's carriers at 300 K", "program": "The DFT code and BoltzTraP2 26.3.1"}, "notes": ["A carrier's mass is the harmonic mean over directions.", "The distance to the next band is the least at one k-point, among the states within 0.1 eV of the edge.", "A density-of-states mass gives the effective density of states at 300 K, and can lie under the conductivity mass where a band isn't parabolic.", "Coordinates of k are in the reciprocal axes of the conventional cell.", "The remaining notes are on the crystal's structure and ground state.", "The gap of a halide in r²SCAN+rVV10 is typically 25 to 35% too narrow, by our tests."], "caution": "Some of these results are doubtful; see the notes after them.", "structure": {"cell": {"a": 9.46, "b": 14.758, "c": 6.683, "beta": 123.28}, "sites": [["K", "4e", 0, 0.137, 0.25], ["Sc", "4e", 0, 0.5821, 0.25], ["Br", "8f", 0.1583, 0.2962, 0.6817], ["Br", "8f", 0.2054, 0.4536, 0.2177]], "relaxed_in": "r²SCAN+rVV10", "starting_structure": "a calculated one from the Alexandria database"}, "values": {"electron_mass_mₑ": 9.3, "electron_masses_by_direction_mₑ": {"along c": 8.2, "along b": 8.5, "normal to the bc plane": 12}, "electron_density_of_states_mass_mₑ": 6.7, "effective_density_of_conduction_states_at_300_K_per_cm3": 4.4e+20, "conduction_bottom_at": "zone-boundary point k = (0, 1, 0)", "distance_to_the_next_conduction_band_eV": 0.0, "hole_mass_mₑ": 2.7, "hole_masses_by_direction_mₑ": {"along [10−1]": 1.6, "along b": 2.4, "at 23° from [101]": 12}, "hole_density_of_states_mass_mₑ": 5.4, "effective_density_of_valence_states_at_300_K_per_cm3": 3.2e+20, "valence_top_at": "zone-boundary point k = (0, 1, 0)", "distance_to_the_next_valence_band_eV": 0.01}, "ground_state": {"method": "r²SCAN+rVV10", "program": "dft", "energy_above_hull_meV_per_atom": 43, "magnetic_order": "none"}, "notes_on_the_results": {"notes": ["The remaining notes are on the crystal's structure and ground state.", "The crystal's relaxation moved far from the starting structure."], "on_the_method": {"known_error": "We have no test on bands as narrow as its electrons', whose masses depend strongly on the functional, and whose real carriers often hop as small polarons, while in our tests the holes' masses of nine semiconductors were 13% off HSE06's."}}, "run_times": {"this_property": ["r²SCAN+rVV10 single point with band energies, 6 runs (12 atoms, 36 k-points): from 7 s (bands at 19 k-points) to 22 s (bands at 272 k-points) on 16 vCPUs, summing to 91 s.", "BoltzTraP2, band interpolation and Boltzmann transport (12 atoms, 10 bands, 577 irreducible k-points): 21 s on 4 vCPUs (AMD EPYC).", "Together these used 26 vCPU-minutes."]}}